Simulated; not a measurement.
{"formula": "K4BaU3O12", "space_group": "Im-3m", "property": "Seebeck coefficient against doping and temperature", "of": {"carriers": "electrons"}, "method": {"name": "Boltzmann equation at a constant relaxation time, on r²SCAN's bands with spin–orbit coupling", "program": "The DFT code and BoltzTraP2 26.3.1", "known_error": "In our only tests with gaps over 1 eV in r²SCAN, on three oxides and TiCoSb, whose gaps reach 2.2 eV, it fell short of all 14 measured coefficients, typically by a third."}, "notes": ["BoltzTraP2 interpolated the bands from 29 k-points that symmetry leaves distinct, and misses further points near the edges by about 2 meV.", "Each mass is that of one parabolic band with as many electrons and the same conductivity or Seebeck coefficient.", "While one sign of carrier conducts, the coefficient depends on how the relaxation time changes with energy, and not on its length. The second set of values has scattering in proportion to the density of states, which in doped crystals missed measurements by more, nearly always falling short, and sometimes had the wrong sign.", "Doping only moves the Fermi level in the static crystal's bands, which is crude at 10²¹ per cm³. Phonon drag and polarons are left out, and whether the crystal can be so doped or so heated isn't calculated.", "The remaining notes are on the crystal's structure and ground state.", "A real form can lie above another if it is made at high pressure or temperature. DFT can also misrank two forms, as r²SCAN puts rutile above anatase, and hcp Co above bcc.", "Where empty 5f levels set the gap, that in r²SCAN can be far narrower than a hybrid functional's, and we haven't tested it against measurement.", "With spin–orbit coupling a gap in r²SCAN is usually too narrow, so it needn't be nearer the real one than the gap without."], "caution": "Some of these results are doubtful; see the notes after them.", "structure": {"cell": {"a": 8.825}, "sites": [["K", "8c", 0.25, 0.25, 0.25], ["Ba", "2a", 0, 0, 0], ["U", "6b", 0, 0.5, 0.5], ["O", "12d", 0.25, 0, 0.5], ["O", "12e", 0.2841, 0, 0]], "relaxed_in": "r²SCAN", "starting_structure": "a calculated one from the Materials Project"}, "values": {"net_doping_per_cm3": [1e+18, 1e+19, 1e+20, 1e+21], "seebeck_coefficient_microvolt_per_K": {"300 K": [-769, -571, -372, -178], "600 K": [-850, -651, -453, -258], "900 K": [-833, -703, -506, -310]}, "seebeck_coefficient_with_scattering_by_density_of_states_microvolt_per_K": {"300 K": [-728, -530, -333, -148], "600 K": [-905, -708, -511, -327], "900 K": [-678, -782, -587, -393]}, "conductivity_over_relaxation_time_1e18_per_ohm_m_s": {"300 K": [0.0011, 0.011, 0.1, 0.91], "600 K": [0.00064, 0.0064, 0.063, 0.6], "900 K": [0.00057, 0.0055, 0.055, 0.53]}, "undoped_seebeck_coefficient_microvolt_per_K": {"900 K": 952}, "undoped_seebeck_coefficient_with_scattering_by_density_of_states_microvolt_per_K": {"900 K": 949}, "undoped_conductivity_over_relaxation_time_1e18_per_ohm_m_s": {"900 K": 0.00059}, "undoped_carriers_of_each_sign_per_cm3": {"900 K": 3.1e+16}, "fermi_level_above_the_conduction_band_bottom_eV": {"300 K": [-0.18, -0.12, -0.06, 0.0], "600 K": [-0.42, -0.3, -0.18, -0.06], "900 K": [-0.67, -0.49, -0.31, -0.13]}, "conductivity_mass_in_electron_masses": {"300 K": [26, 26, 27, 31], "600 K": [44, 44, 45, 47], "900 K": [51, 51, 51, 53]}, "seebeck_mass_in_electron_masses": {"300 K": [8.4, 8.4, 8.4, 7.9], "600 K": [7.9, 7.9, 7.9, 7.8], "900 K": [7.9, 7.9, 7.9, 7.9]}, "highest_power_factor_over_relaxation_time_1e10_W_per_m_K2_s": {"300 K": 2.9, "600 K": 4.0, "900 K": 5.1}, "doping_at_that_power_factor_per_cm3": {"300 K": 8e+20, "600 K": 1e+21, "900 K": 1e+21}, "seebeck_coefficient_at_that_power_factor_microvolt_per_K": {"300 K": -193, "600 K": -258, "900 K": -310}, "gap_of_these_bands_eV": 1.68}, "ground_state": {"method": "r²SCAN", "program": "dft", "energy_above_hull_meV_per_atom": 35, "magnetic_order": "none"}, "notes_on_the_results": {"notes": ["The undoped crystal's own electrons and holes change the coefficient by 10 μV/K or more up to 10¹⁸ per cm³ at 900 K, and the second set's often at heavier doping and lower temperature too. Those values hang on the gap, and on giving electrons and holes the same relaxation time. r²SCAN usually makes a gap too narrow.", "The electrons are so heavy that they may hop rather than move in bands, which the calculation assumes.", "The bands have a gap of 1.68 eV, against a gap of 2.24 eV without spin–orbit coupling. r²SCAN puts empty f bands too low and filled ones too high, so these results would be unreliable if the narrow f bands of U lay near a band edge, which this calculation doesn't tell.", "Within 0.3 eV of their bottom, the conduction bands have minima at H (one valley), at Γ (one valley, 0.06 eV higher), at Γ (one valley, 0.10 eV higher), at P (2 valleys, 0.12 eV higher) and further off at other points. Valleys with a barrier of under 15 meV between them count as one.", "The electrons are so heavy that their band is probably the f band of U, so these values are unreliable.", "The undoped values hang on the gap, and the coefficient above all on the assumption that electrons and holes have the same relaxation time. At 900 K they hold only for a perfect crystal, since a real one's defects can outnumber so few carriers. At 900 K the coefficient can be tens of μV/K off, since the sums count no state over 18 kT from the Fermi level. At 300 and 600 K the gap is too wide for the sums to give them.", "The highest power factor is sought among the dopings of 10¹⁷ to 10²¹ per cm³ that give the coefficient the carriers' own sign, and leave the Fermi level within 0.5 eV of the gap. At 600 and 900 K it is still rising at one of those limits.", "The remaining notes are on the crystal's structure and ground state.", "Another structure of this formula, one from the Materials Project in space group R-3m, lies 27 meV per atom below the crystal."]}, "run_times": {"this_property": ["r²SCAN+SOC single point with band energies, 3 runs (20 atoms, 3×3×3 k-mesh): from 16 s (bands at 8 k-points) to 37 s (bands at 43 k-points) on 16 vCPUs (Intel Xeon), summing to 72 s.", "BoltzTraP2, band interpolation and Boltzmann transport (20 atoms, 17 bands, 29 irreducible k-points): 5 s on 4 vCPUs (AMD EPYC).", "BoltzTraP2, band interpolation and search for valleys (20 atoms, 17 bands, 29 irreducible k-points): 3 s on 4 vCPUs (AMD EPYC).", "Together these used 20 vCPU-minutes."]}}